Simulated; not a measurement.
{"formula": "Ba3Tb2P4S16", "space_group": "Pbcn", "property": "relaxed structure and ground state", "method": {"name": "SCAN", "program": "VASP 6.6.1", "in_general": "The crystal is relaxed with density functional theory in VASP, a plane-wave PAW code, using SCAN, a meta-GGA functional, with spin. DFT starts from a learned potential's guess (PET-MAD or PET-OMat) where that lies near the starting structure, and from the starting structure too where the guess goes far. A few collinear magnetic orders are tried wherever a moment survives, and the relaxation keeps the starting symmetry unless such an order lowers it. All this is at 0 K, for perfectly ordered crystals, without zero-point energy, spin–orbit coupling, a Hubbard U or long-range dispersion forces. VASP gives the energies, forces and stresses, and our own optimiser moves the atoms and the cell, with the stress corrected for the finite cutoff.", "caveats": ["Holding 4f in the core can leave false steps in formation energy against La and Lu, which keep it in the valence. We haven't measured them in SCAN. A frozen 4f shell overstates the lanthanides' contraction. In our r²SCAN tests against measured cells, insulators' volumes were typically 2% too large with Pr or Nd and 1 to 2% too small with Dy to Tm, against 0.5% too large with Y, La or Lu.", "Our PAW files hold the 4f electrons of Tb in the core, as those of a trivalent ion, so its 4f moments and levels are left out unless a method treats that shell by name."]}, "notes": ["Tb is calculated as trivalent, with its 4f electrons held in the core, so their moment and levels are left out.", "Holding 4f in the core can leave false steps in formation energy against La and Lu, which keep it in the valence. We haven't measured them in SCAN. A frozen 4f shell overstates the lanthanides' contraction. In our r²SCAN tests against measured cells, insulators' volumes were typically 2% too large with Pr or Nd and 1 to 2% too small with Dy to Tm, against 0.5% too large with Y, La or Lu."], "structure": {"cell": {"a": 19.253, "b": 10.328, "c": 12.675}, "sites": [["Ba", "4c", 0, 0.1177, 0.25], ["Ba", "8d", 0.2279, 0.2108, 0.6096], ["Tb", "8d", 0.0734, 0.371, 0.8872], ["P", "8d", 0.103, 0.497, 0.1392], ["P", "8d", 0.1308, 0.0619, 0.9524], ["S", "8d", 0.0172, 0.389, 0.0998], ["S", "8d", 0.0322, 0.1189, 0.9156], ["S", "8d", 0.0689, 0.3192, 0.6683], ["S", "8d", 0.1464, 0.0692, 0.1129], ["S", "8d", 0.1497, 0.1159, 0.3957], ["S", "8d", 0.1528, 0.4372, 0.2686], ["S", "8d", 0.1674, 0.4941, 0.5135], ["S", "8d", 0.1913, 0.2069, 0.8868]], "relaxed_in": "SCAN", "starting_structure": "a measured one from the Crystallography Open Database", "before_relaxation": {"space_group": "Pbcn", "cell": {"a": 19.113, "b": 10.261, "c": 12.616}, "sites": [["Ba", "4c", 0, 0.1196, 0.25], ["Ba", "8d", 0.2278, 0.2111, 0.6112], ["Tb", "8d", 0.0736, 0.3715, 0.887], ["P", "8d", 0.1027, 0.4954, 0.1397], ["P", "8d", 0.1312, 0.0609, 0.9514], ["S", "8d", 0.0163, 0.3868, 0.1001], ["S", "8d", 0.0316, 0.1175, 0.9142], ["S", "8d", 0.0695, 0.3189, 0.6675], ["S", "8d", 0.1469, 0.0689, 0.1127], ["S", "8d", 0.1503, 0.1181, 0.3945], ["S", "8d", 0.1528, 0.4327, 0.2698], ["S", "8d", 0.1684, 0.4938, 0.5139], ["S", "8d", 0.1929, 0.2058, 0.8854]]}}, "values": {"volume_Å3_per_atom": 25.2, "density_g_per_cm3": 3.6, "formation_energy_eV_per_atom": -1.391, "band_gap_eV": 2.75, "least_direct_gap_eV": 2.76, "magnetic_order_without_4f_moments": "none"}, "measured": ["The calculation began from the structure of COD 4000674 (Klawitter et al., Chemistry of Materials, 2005, doi:10.1021/cm051860n)."], "notes_on_the_results": {"notes": ["Relaxed Ba₃Tb₂P₄S₁₆: space group Pbcn, 100 atoms in the primitive cell, 25.20 Å³ per atom, 3.60 g/cm³", "Neighbours: Ba1 has 8 S at 3.28 to 3.42 Å [distorted BaS₈ cube]. Ba2 has 9 S at 3.25 to 3.58 Å. Tb has 8 S at 2.75 to 3.04 Å. P1 and P2 have 4 S at 2.00 to 2.07 Å. S1 and S3 have 1 P at 2.04 to 2.05 Å, 2 Tb at 2.83 to 3.04 Å and 1 Ba at 3.34 to 3.40 Å. S2 and S6 have 1 P at 2.00 to 2.04 Å, 1 Tb at 2.75 to 2.92 Å and 1 Ba at 3.28 to 3.42 Å. S4 has 1 P at 2.06 Å and 3 Ba (1 at 3.29, 1 at 3.32 and 1 at 3.35 Å). S5 has 1 P at 2.01 Å and 2 Ba at 3.25 and 3.42 Å. S7 and S8 have 1 P at 2.02 to 2.07 Å, 1 Tb at 2.79 to 2.83 Å and 2 Ba at 3.25 to 3.58 Å. The shortest Ba–P distance is 3.88 Å.", "Formation energy: −1.391 eV per atom, from bcc Ba (space group Im-3m), hcp Tb (space group P6_3/mmc, with weak ferromagnetic 5d moments in SCAN), black P (space group Cmce; measured enthalpies usually start from red P or else from white P, which lies higher) and orthorhombic S₈ (space group Fddd).", "Magnetism: no moments survive from a start with parallel spins. Tb's 4f moment is left out, since its 4f electrons are held in the core.", "Band gap (SCAN): 2.75 eV, indirect, from Γ to a point near k = (0.03, 0.27, 0.27). At their nearest, the two edges' k-points lie 0.21 Å⁻¹ apart. The least direct gap is 2.76 eV, at a point near k = (0, 0, 0.17). Here k is in the reciprocal axes of the conventional cell."]}, "run_times": {"this_calculation": ["The learned potential PET-OMat, first guess at the structure, which DFT may not use (100 atoms): 12 s on 4 vCPUs (Intel Xeon).", "VASP, SCAN single point, 2 runs (100 atoms): 48 min (4 k-points, spin-polarised, light settings) and 50 min (12 k-points) on 16 vCPUs.", "The learned potential PET-OMat, finite-difference Hessian to precondition DFT's relaxation (100 atoms): 31 s on 4 vCPUs (AMD EPYC).", "VASP, SCAN relaxation (100 atoms, 4 k-points, 8 steps): 2.6 h on 32 vCPUs (AMD EPYC).", "VASP, SCAN single point with band energies (100 atoms, 4 k-points, bands at 73 k-points): 5.7 h on 16 vCPUs (AMD EPYC).", "Together these used 199 vCPU-hours."]}}